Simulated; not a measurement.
{"step": "CH3CHC* → CH2CHC* + H*", "face": "Ir(111)", "about": "Part of a network of reactions for the thermal atomic layer deposition of Ir on itself. The slab was cut from the crystal at rev-vdW-DF2's lattice (a = 3.859 Å), and is 11.1 Å thick, with its lowest 67% of atoms held. In rev-vdW-DF2's tests of this slab with Cl, CO and an adatom, a finer k-mesh than the energies' moved an energy of adsorption by up to 0.02 eV (1.0%), a wider cell (where the site was the same) by 0.05 eV (2.3%), and more held layers by 0.06 eV (2.9%), where the percentages are of those energies' mean size.", "method": "Plane-wave PAW DFT in our DFT code. rev-vdW-DF2 made the structures and vibrations, from starts that learned potentials proposed, and r²SCAN+rVV10, optB88-vdW and RPBE are single points on those structures. optB88-vdW is close kin to rev-vdW-DF2, so their agreement shows little, and RPBE has no dispersion, so it binds large fragments too weakly. A star marks what is adsorbed. Each fragment is alone in its cell on a clean face, where a film that grows is crowded and rough. Energies are electronic, with no zero-point energy unless they say so. The slab is Ir96, with its lowest 64 atoms held, in a cell of 1.03 nm² by 30 Å, with a dipole correction. Its k-mesh is 2×2 shifted for structures and 3×3 shifted for energies, which are extrapolated from a Gaussian smearing of 0.2 eV. Each energy had a search for lower electronic states. rev-vdW-DF2's also tested for a magnet, and the other methods have spin only where it found one. Wavenumbers are with the slab held still, so by the reduced mass the stretch of a bond to one of its atoms is too low, by up to about half where that atom is much the lighter. Reactants and products are each at their lowest found, and apart, from runs that aren't among those timed here. Atoms count as bonded within 1.22 times the sum of their covalent radii plus 0.1 Å, and hollows of different stacking aren't told apart.", "search": "The learned potential PET-MAD began 18 scans and 40 guesses with the bonds half made, and refined the lowest, which it also tried at 24 other places. Another learned potential climbed from 32 copies of the lowest tops. DFT tried 2 of the lowest paths, and a lower one may exist. Moves between sites and conformers are taken to be faster than the step. One calculator jumped between all these structures, which is the likely cause of any warning on its trajectory's energy.", "known_errors": ["Against 15 barriers of small molecules on Ru, Rh, Ir and NiAl, derived from measurements (three are those of functionals that match molecular beams, one of them RPBE), the mean absolute error was 0.41 eV (46% of the mean size) in rev-vdW-DF2, 0.50 (55%) in r²SCAN+rVV10, 0.35 (39%) in optB88-vdW and 0.16 (18%) in RPBE. On average rev-vdW-DF2 put the 7 from the gas 0.56 eV (77%) too low, the 5 splittings on the surface 0.29 eV (31%) too low and the 3 recombinations 0.28 eV (22%) too high. In rev-vdW-DF2, 29 differences between them of over 0.2 eV (0.87 on average) were 58% off, and 86% had the right sign. So rev-vdW-DF2 missed our pass mark (0.2 eV and 25%, with differences under 50% off and 85% right in sign). RPBE met it. Trends between faces are barely tested. No measured case had a halogen, a precursor or a large ligand, or was on Mo or a silicide.", "A random 162 steps were searched again on PET-MAD alone, about three times as hard and from another seed. In rev-vdW-DF2 its top was over 0.1 eV lower (about 14% of a typical barrier) in 24, and that much higher in 11. Only 10 of the lower ones were converged saddles that lead to the products, and those were at most 0.5 eV lower.", "As a test of the program alone, VASP made r²SCAN+rVV10 single points on the same structures for 1099 steps of smaller fragments without spin. Its barriers differed from our DFT code's by a mean 0.004 eV (0.6% of their mean size), and by at most 0.03."], "outcome": "The top is a saddle that was converged on DFT's forces, with a negative curvature along its mode. DFT relaxations from its two sides gave the structures before and after it. Those could stop at 0.05 eV/Å, so either may be a shelf and no true minimum.", "top_above_the_reactants_eV": {"rev-vdW-DF2": 0.78, "r²SCAN+rVV10": 0.74, "optB88-vdW": 0.88, "RPBE": 0.97, "range": "0.23 eV, 27% of their mean size (0.14 eV without RPBE)"}, "reaction_energy_eV": {"rev-vdW-DF2": 0.05, "r²SCAN+rVV10": -0.01, "optB88-vdW": 0.11, "RPBE": 0.27, "range": "0.28 eV, 255% of their mean size (0.12 eV without RPBE)", "signs": "too near zero to tell"}, "rates": {"about": "By transition-state theory, at kT/h over the highest in free energy of the top and the two sides, with no tunnelling, diffusion or count of equivalent paths. Where two fragments meet, a constant is per site, and is to be multiplied by both coverages. The adsorbate's atoms vibrate harmonically on a rigid slab, with imaginary modes and those under 50 cm⁻¹ raised to that, which understates the entropy of what is loosely bound.", "°C": [200, 300, 400], "forward": {"rev-vdW-DF2_zero_point_change_to_the_top_eV": -0.13, "rev-vdW-DF2_prefactor_over_the_top_at_300_°C_per_s": "2.8e+12", "log10_rate_constant_per_s": {"rev-vdW-DF2": [5.5, 6.7, 7.6], "r²SCAN+rVV10": [5.9, 7.1, 7.9], "optB88-vdW": [4.4, 5.9, 6.9], "RPBE": [3.4, 5.0, 6.2], "range": [2.5, 2.1, 1.7], "range_without_RPBE": [1.5, 1.2, 1.0]}}, "backward": {"rev-vdW-DF2_zero_point_change_to_the_top_eV": -0.01, "rev-vdW-DF2_prefactor_over_the_top_at_300_°C_per_s": "9.7e+12", "log10_rate_constant_per_s": {"rev-vdW-DF2": [5.3, 6.7, 7.7], "r²SCAN+rVV10": [5.1, 6.5, 7.5], "optB88-vdW": [5.0, 6.4, 7.4], "RPBE": [5.6, 6.9, 7.8], "range": [0.6, 0.5, 0.4], "range_without_RPBE": [0.3, 0.3, 0.3]}}}, "in_rev-vdW-DF2": {"apart": {"CH3CHC*": "C to 3 Ir; C to 1 Ir", "CH2CHC*": "C to 3 Ir; C to 1 Ir (×2)", "H*": "H to 1 Ir"}, "along_the_path": {"before": {"eV_against_the_top_on_the_structures_mesh": -0.79, "parting_C4–H7_Å": 1.1, "bonded": "C to 3 Ir; C to 1 Ir"}, "top": {"eV_against_the_top_on_the_structures_mesh": 0.0, "parting_C4–H7_Å": 1.49, "bonded": "C to 3 Ir; C to 1 Ir (×2); H to 1 Ir"}, "after": {"eV_against_the_top_on_the_structures_mesh": -0.61, "parting_C4–H7_Å": 2.55, "bonded": "C to 3 Ir; C to 1 Ir (×2); H to 2 Ir"}}, "at_the_top": {"bonds_to_the_slab_Å": {"C1–Ir(s)": [1.99, 2.01, 2.1], "C2–Ir(s)": [2.19], "C4–Ir(s)": [2.36], "H7–Ir(s)": [1.63]}, "own_bonds_Å": {"C1–C2": 1.44, "C2–H3": 1.1, "C2–C4": 1.5, "C4–H5": 1.1, "C4–H6": 1.1}, "bader_charge_e": -0.28, "bader_charges_e": {"C1": -0.39, "C2": -0.04, "H3": 0.07, "C4": -0.08, "H5": 0.07, "H6": 0.05, "H7": 0.04}, "work_function_eV": {"clean": 5.75, "with_it": 4.97}, "d_band_centre_of_the_bonded_atoms_when_clean_eV": -2.13, "largest_move_of_a_slab_atom_Å": 0.19, "wavenumbers_cm-1": "737i 175 245 248 348 403 520 548 611 799 835 965 1102 1147 1166 1306 1390 2051 2954 3029 3043", "structure_Å": "C1 0.00 0.00 1.25; C2 0.35 1.11 2.09; H3 -0.38 1.52 2.80; C4 1.80 1.35 2.39; H5 2.35 0.45 2.70; H6 1.91 2.15 3.14; H7 2.86 2.16 1.73; Ir(s) -1.50 -0.74 0.13; Ir(s) 1.34 -0.80 0.02; Ir(s) -0.12 1.71 0.04; Ir(s) 2.62 1.65 0.19"}}, "run_times": ["a search for a fragment's poses with the learned potential PET-MAD (103 atoms): 213 s on 16 vCPUs (AMD EPYC).", "a search for a step's saddles with the learned potential PET-MAD (103 atoms): 929 s on 16 vCPUs (AMD EPYC).", "rev-vdW-DF2 search for a saddle and its ends in our DFT code, with the learned potential PET-MAD choosing the steps (103 atoms): 924 s on 16 vCPUs (AMD EPYC).", "rev-vdW-DF2 relaxation of a slab in our DFT code (96 atoms): 58 s on 16 vCPUs (AMD EPYC).", "rev-vdW-DF2 single point on a slab in our DFT code, with a search for lower electronic states, 3 runs (96 to 103 atoms): 37 to 465 s each on 16 vCPUs (AMD EPYC).", "r²SCAN+rVV10 single point on a slab in our DFT code, with a search for lower electronic states, 2 runs (96 to 103 atoms): 239 to 276 s each on 16 vCPUs (AMD EPYC).", "optB88-vdW single point on a slab in our DFT code, with a search for lower electronic states, 2 runs (96 to 103 atoms): 70 to 82 s each on 16 vCPUs (AMD EPYC).", "RPBE single point on a slab in our DFT code, with a search for lower electronic states, 2 runs (96 to 103 atoms): 52 to 60 s each on 16 vCPUs (AMD EPYC).", "searches for saddles and their ends with a learned potential, and not DFT (103 atoms): 28 s on one shared H100.", "rev-vdW-DF2 force constants of an adsorbate by finite differences in our DFT code, 2 runs (103 atoms): 422 to 730 s each on 16 vCPUs (AMD EPYC)."]}